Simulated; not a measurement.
{"formula": "PbB4O7", "space_group": "Pmn2_1", "property": "relaxed structure and ground state", "method": {"name": "r²SCAN", "program": "ABINIT 10.8.3", "in_general": "The crystal is relaxed with density functional theory in ABINIT, a plane-wave PAW code, using r²SCAN, a meta-GGA functional, with spin. DFT starts from a learned potential's guess (PET-MAD or PET-OMat) where that lies near the starting structure, and from the starting structure too where the guess goes far. A few collinear magnetic orders are tried wherever a moment survives, and the relaxation keeps the starting symmetry unless such an order lowers it. All this is at 0 K, for perfectly ordered crystals, without zero-point energy, spin–orbit coupling, a Hubbard U or long-range dispersion forces. ABINIT's PAW files are the JTH set, which was made with PBE.", "caveats": ["Spin–orbit coupling, which is left out, may narrow this gap. In our tests on 186 insulators with lead, pooled over methods from PBE and r²SCAN to hybrids and G₀W₀, it took 0.3 eV off the gap in the median, and up to 1.4.", "With this program's PAW files, the formation energies of some oxides, nitrides and fluorides lay 0.04 to 0.07 eV per atom from another program's in tests."]}, "values": {"volume_Å3_per_atom": 8.58, "density_g_per_cm3": 5.84, "formation_energy_eV_per_atom": -2.417, "band_gap_eV": 4.8, "least_direct_gap_eV": 5.46, "magnetic_order": "none"}, "structure": {"cell": {"a": 10.864, "b": 4.462, "c": 4.251}, "sites": [["Pb", "2a", 0, 0.1964, 0], ["B", "4b", 0.1221, 0.6742, 0.4934], ["B", "4b", 0.2485, 0.8232, 0.9664], ["O", "2a", 0, 0.7638, 0.3862], ["O", "4b", 0.1367, 0.7308, 0.8253], ["O", "4b", 0.1447, 0.3609, 0.4202], ["O", "4b", 0.2193, 0.8721, 0.3206]], "relaxed_in": "r²SCAN", "starting_structure": "a measured one from the Crystallography Open Database", "before_relaxation": {"space_group": "Pmn2_1", "cell": {"a": 10.86, "b": 4.463, "c": 4.251}, "sites": [["Pb", "2a", 0, 0.1984, 0], ["B", "4b", 0.1224, 0.675, 0.4932], ["B", "4b", 0.2479, 0.82, 0.9652], ["O", "2a", 0, 0.765, 0.3842], ["O", "4b", 0.1361, 0.73, 0.8252], ["O", "4b", 0.1448, 0.362, 0.4182], ["O", "4b", 0.2195, 0.872, 0.3182]]}}, "measured": ["Measured at 293 K: a = 10.860 Å, b = 4.463 Å and c = 4.251 Å (Corker and Glazer, Acta Crystallographica B, 1996; COD 2101476). The relaxed volume is the same. In the measured cell, the relaxed fractional coordinates put every atom within 0.02 Å of its measured place."], "notes_on_the_results": {"notes": ["Relaxed PbB₄O₇: space group Pmn2_1, 24 atoms in the primitive cell, 8.58 Å³ per atom, 5.84 g/cm³", "Neighbours: Pb has 14 O at 2.49 to 3.16 Å [1 more O at 3.25 Å]. B1 and B2 have 4 O at 1.42 to 1.56 Å. O1 has 2 B at 1.46 Å (131° apart) and 1 Pb at 2.53 Å. O2 has 2 B at 1.42 and 1.44 Å (124° apart) and 2 Pb at 2.66 and 2.91 Å. O3 has 2 B at 1.44 and 1.45 Å (131° apart) and 2 Pb at 2.49 and 3.01 Å. O4 has 3 B (1 at 1.53, 1 at 1.55 and 1 at 1.56 Å). The shortest Pb–B distance is 3.17 Å.", "Formation energy: −2.417 eV per atom, from fcc Pb (space group Fm-3m), α-rhombohedral B (space group R-3m) and O₂ molecules.", "Magnetism: no moments survive from a start with parallel spins.", "Band gap (r²SCAN): 4.80 eV, indirect, from the zone-boundary point k = (0, 0.5, 0) to Γ. The least direct gap is 5.46 eV, at Γ. Spin–orbit coupling, which is left out, may narrow this gap. In our tests on 186 insulators with lead, pooled over methods from PBE and r²SCAN to hybrids and G₀W₀, it took 0.3 eV off the gap in the median, and up to 1.4. Here k is in the reciprocal axes of the conventional cell."]}, "run_times": {"this_calculation": ["ABINIT, r²SCAN single point, 2 runs (24 atoms): 3.7 min (100 k-points) and 4.4 min (24 k-points, spin-polarised, light settings) on 16 vCPUs (Intel Xeon).", "The learned potential PET-OMat, finite-difference Hessian to precondition DFT's relaxation (24 atoms): 12 s on 4 vCPUs (AMD EPYC).", "ABINIT, r²SCAN relaxation (24 atoms, 24 k-points, 2 steps): 3.0 min on 16 vCPUs (Intel Xeon).", "ABINIT, r²SCAN single point with band energies (24 atoms, 60 k-points, bands at 95 k-points): 4.2 min on 16 vCPUs (Intel Xeon).", "Together these used 4.1 vCPU-hours."]}}